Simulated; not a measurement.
{"formula": "Ac2AgPuO8", "space_group": "P-1", "property": "Bader charges", "method": {"name": "r²SCAN, with Bader's analysis of the density", "program": "our DFT code", "known_error": "In our tests on over 100 crystals, our DFT code's and VASP's mean charges of an element differed by 0.01 e in the median, and by about 0.3 e at most, in perchlorates, where our DFT code's match a calculation with all the electrons."}, "notes": ["Sites are numbered by element in the order of the structure's list, and are given only where an element's atoms differ by 0.05 e or more.", "A Bader charge is not an oxidation state: in a salt it's usually smaller, and in an alloy it also counts how the atoms share the space.", "Our own script averages the atoms' charges, and gives any maximum of the density on a bond between two like atoms of a non-metal or metalloid to those atoms.", "The values leave out spin–orbit coupling.", "The remaining notes are on the crystal's structure and ground state.", "A partly filled 5f shell has several states in r²SCAN, and a calculation can end in one that is up to 0.1 eV per atom above the lowest, with another gap and another ranking of the magnetic orders.", "r²SCAN puts the filled 5f levels of plutonium too high and the empty ones too low, so the real gap may be much wider than r²SCAN's, as it was by 1.5 to 2 eV in our tests of three dioxides.", "r²SCAN can choose the wrong magnetic order, or give one to a crystal that really has none."], "caution": "The crystal's structure or ground state is in some doubt; see the notes after the results.", "structure": {"cell": {"a": 4.621, "b": 5.386, "c": 7.84, "alpha": 80.18, "beta": 85.26, "gamma": 81.03}, "sites": [["Ag", "1a", 0, 0, 0], ["Ac", "2i", 0.4562, 0.4289, 0.7664], ["Pu", "1b", 0, 0, 0.5], ["O", "2i", 0.0234, 0.1784, 0.7504], ["O", "2i", 0.1098, 0.2754, 0.3452], ["O", "2i", 0.3414, 0.7458, 0.9548], ["O", "2i", 0.3782, 0.7915, 0.4976]], "relaxed_in": "r²SCAN", "starting_structure": "a calculated one from the Alexandria database"}, "values": {"mean_charges_e": {"Ag": 1.13, "Ac": 2.34, "Pu": 2.76, "O": -1.07}, "charges_of_unlike_sites_e": {"O1": -1.12, "O2": -0.94, "O3": -1.2, "O4": -1.03}, "mean_basin_volumes_Å3": {"Ag": 17.0, "Ac": 22.0, "Pu": 13.5, "O": 14.4}}, "ground_state": {"method": "r²SCAN", "program": "our DFT code", "energy_above_hull_meV_per_atom": 62, "magnetic_order": "ferromagnetic", "kind_of_order_is_decided_in_this_method": false}, "notes_on_the_results": {"notes": ["The remaining notes are on the crystal's structure and ground state.", "The ground state's moments on plutonium are the spins alone, without the orbital moments that spin–orbit coupling brings. The real moments on plutonium, and their order, may be quite different, or they may vanish.", "The magnetic order is undecided, since the lowest states are too close to rank with confidence.", "The gap depends on the order: in r²SCAN and on the same k-points, another state, with opposed spins and no net moment, has a gap that is 0.07 eV wider."]}, "run_times": {"this_property": ["Our DFT code, r²SCAN single point with Bader charges (12 atoms, 240 k-points, spin-polarised): 75 s on 16 vCPUs (Intel Xeon)."]}}